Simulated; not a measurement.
{"formula": "K2Pb(OH)6", "space_group": "R-3", "property": "elastic stiffness", "method": {"name": "r²SCAN, from the stresses under strains of about 1% with the atoms relaxed, at 0 K", "program": "dft", "known_error": "In our tests of r²SCAN on semiconductors and insulators without moments, the bulk modulus was typically 6% from the measured one (167 crystals), and the shear modulus 4%, mostly too high (57)."}, "notes": ["The constants are the independent ones, in Voigt's notation, with x along a and y in the plane of a and b.", "The first three moduli are a polycrystal's, as Hill's means of Reuss's and Voigt's bounds, and they give the sound speeds and the Debye temperature. The hydrostatic bulk modulus is a single crystal's, in the limit of zero pressure. The minimum conductivity is Cahill's estimate of what vibrations alone would carry in the same solid fully disordered, at high temperature, and isn't the crystal's.", "An elastically stable crystal can still have unstable vibrations.", "The values leave out spin–orbit coupling.", "The remaining notes are on the crystal's structure and ground state.", "The gap in r²SCAN is typically 20 to 30% too narrow, by our tests."], "structure": {"cell": {"a": 6.641, "c": 12.839}, "sites": [["K", "6c", 0, 0, 0.2875], ["Pb", "3a", 0, 0, 0], ["O", "18f", 0.0293, 0.4472, 0.762], ["H", "18f", 0.0018, 0.449, 0.1953]], "relaxed_in": "r²SCAN", "starting_structure": "a calculated one from the Materials Project"}, "values": {"bulk_modulus_GPa": 37.5, "shear_modulus_GPa": 15.6, "young_modulus_GPa": 41.0, "poisson_ratio": 0.32, "elastically_stable": true, "elastic_constants_GPa": {"C11": 54.5, "C12": 21.8, "C13": 32.8, "C33": 57.1, "C44": 22.5, "C14": 8.4, "C15": -1.6}, "density_g_per_cm3": 3.94, "hydrostatic_bulk_modulus_GPa": 37.2, "bulk_modulus_bounds_GPa": [37.2, 37.9], "shear_modulus_bounds_GPa": [13.6, 17.5], "universal_anisotropy_index": 1.4, "bulk_over_shear_modulus": 2.41, "young_moduli_along_x_y_z_GPa": [31.2, 31.2, 28.9], "linear_compressibilities_along_x_y_z_per_TPa": [11.0, 11.0, 4.85], "longitudinal_sound_speed_km_per_s": 3.85, "transverse_sound_speed_km_per_s": 1.99, "mean_sound_speed_km_per_s": 2.23, "debye_temperature_K": 299, "minimum_lattice_thermal_conductivity_W_per_m_K": 0.89}, "ground_state": {"method": "r²SCAN", "program": "dft", "energy_above_hull_meV_per_atom": 0, "magnetic_order": "none"}, "run_times": {"this_property": ["r²SCAN relaxation in a fixed cell for the elastic constants, 5 runs (15 atoms, 5×5×5 k-mesh): from 6 s (2 steps) to 15 s (5 steps) on 16 vCPUs (AMD EPYC), summing to 57 s."]}}